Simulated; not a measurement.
{"formula": "Li2UMo2O10", "space_group": "P-1", "property": "elastic stiffness", "method": {"name": "r²SCAN, from the stresses under strains of about 1% with the atoms relaxed, at 0 K", "program": "dft", "known_error": "In our tests of r²SCAN on semiconductors and insulators without moments, the bulk modulus was typically 6% from the measured one (167 crystals), and the shear modulus 4%, mostly too high (57)."}, "notes": ["The constants are the independent ones, in Voigt's notation, with x along a and y in the plane of a and b.", "The first three moduli are a polycrystal's, as Hill's means of Reuss's and Voigt's bounds, and they give the sound speeds and the Debye temperature. The hydrostatic bulk modulus is a single crystal's, in the limit of zero pressure. The minimum conductivity is Cahill's estimate of what vibrations alone would carry in the same solid fully disordered, at high temperature, and isn't the crystal's.", "An elastically stable crystal can still have unstable vibrations.", "The values leave out spin–orbit coupling.", "The remaining notes are on the crystal's structure and ground state.", "Where empty 5f levels set the gap, that in r²SCAN can be far narrower than a hybrid functional's, and we haven't tested it against measurement.", "With spin–orbit coupling a gap in r²SCAN is usually too narrow, so it needn't be nearer the real one than the gap without."], "structure": {"cell": {"a": 5.391, "b": 5.814, "c": 8.241, "alpha": 108.1, "beta": 100.44, "gamma": 104.6}, "sites": [["Li", "2i", 0.4768, 0.2148, 0.4263], ["U", "1a", 0, 0, 0], ["Mo", "2i", 0.0813, 0.3459, 0.6949], ["O", "2i", 0.0235, 0.6256, 0.8243], ["O", "2i", 0.2085, 0.2072, 0.8439], ["O", "2i", 0.2215, 0.8724, 0.4555], ["O", "2i", 0.3043, 0.4316, 0.5777], ["O", "2i", 0.31, 0.061, 0.1593]], "relaxed_in": "r²SCAN", "starting_structure": "a measured one from the Crystallography Open Database"}, "values": {"bulk_modulus_GPa": 23.3, "shear_modulus_GPa": 16.1, "young_modulus_GPa": 39.2, "poisson_ratio": 0.22, "elastically_stable": true, "elastic_constants_GPa": {"C11": 38.3, "C12": 8.6, "C13": 21.1, "C22": 44.3, "C23": 19.2, "C33": 56.2, "C44": 30.5, "C55": 13.8, "C66": 14.2, "C14": -2.7, "C15": -2.2, "C16": 9.9, "C24": -5.3, "C25": -3.2, "C26": 3.1, "C34": -7.6, "C35": -2.4, "C36": 5.3, "C45": 1.4, "C46": -1.3, "C56": -0.2}, "density_g_per_cm3": 4.4, "hydrostatic_bulk_modulus_GPa": 20.2, "bulk_modulus_bounds_GPa": [20.2, 26.3], "shear_modulus_bounds_GPa": [14.5, 17.7], "universal_anisotropy_index": 1.4, "bulk_over_shear_modulus": 1.45, "young_moduli_along_x_y_z_GPa": [25.7, 37.0, 38.9], "linear_compressibilities_along_x_y_z_per_TPa": [26.2, 18.2, 5.05], "longitudinal_sound_speed_km_per_s": 3.19, "transverse_sound_speed_km_per_s": 1.91, "mean_sound_speed_km_per_s": 2.12, "debye_temperature_K": 254, "minimum_lattice_thermal_conductivity_W_per_m_K": 0.64}, "ground_state": {"method": "r²SCAN", "program": "dft", "energy_above_hull_meV_per_atom": 0, "magnetic_order": "none"}, "run_times": {"this_property": ["r²SCAN relaxation in a fixed cell for the elastic constants, 13 runs (15 atoms, 96 k-points): from 19 s (2 steps) to 83 s (8 steps) on 16 vCPUs (AMD EPYC), summing to 12 min."]}}